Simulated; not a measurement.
{"formula": "YAgS2", "space_group": "P-42_1m", "property": "spin–orbit splittings at the band edges", "method": {"name": "r²SCAN with spin–orbit coupling", "program": "dft", "known_error": "In our tests on 11 semiconductors with no atom heavier than tellurium, r²SCAN's split-off energies were typically 5% under the measured ones (in Carrier and Wei, arXiv:cond-mat/0403409), while its gaps are usually too narrow, and its spin splittings have had only one test against measurement (Sakano et al., arXiv:1205.3005)."}, "notes": ["The bands, and so the gap, were made self-consistent with spin–orbit coupling, with no atom moved.", "The remaining notes are on the crystal's structure and ground state.", "r²SCAN puts Cu's and Ag's filled d levels too high, so such a compound's gap is typically 0.6 to 1.1 eV too narrow, and can close."], "structure": {"cell": {"a": 6.545, "c": 4.093}, "sites": [["Ag", "2a", 0, 0, 0], ["Y", "2c", 0, 0.5, 0.2335], ["S", "4e", 0.2004, 0.7004, 0.7352]], "relaxed_in": "r²SCAN", "starting_structure": "a calculated one from the Open Quantum Materials Database"}, "values": {"r²SCAN_gap_without_the_coupling_eV": 1.63, "r²SCAN_gap_with_the_coupling_eV": 1.62, "valence_top_at": "Γ", "conduction_bottom_at": "Γ", "valence_spin_splitting_meV": 0, "valence_spin_splitting_coefficient_α_eV_Å": "under 0.05", "conduction_spin_splitting_meV": 0, "conduction_spin_splitting_coefficient_α_eV_Å": "under 0.05"}, "ground_state": {"method": "r²SCAN", "program": "dft", "energy_above_hull_meV_per_atom": 0, "magnetic_order": "none"}, "notes_on_the_results": {"notes": ["Without the coupling, neither edge is a threefold level that lies clear of the other bands, so no split-off energy is given.", "Spins at the valence edge: the band's two branches lie within 1 meV of each other. Near Γ they have no splitting that is linear in k, or one with a coefficient under 0.05 eV Å. The fit gives about 0.038, which is too small to be resolved here.", "Spins at the conduction edge: the band's two branches lie within 1 meV of each other. Near Γ they have no splitting that is linear in k, or one with a coefficient under 0.05 eV Å. The fit gives about 0.006, which is too small to be resolved here."]}, "run_times": {"this_property": ["r²SCAN+SOC single point with band energies (8 atoms, 48 k-points, with a search for the band edges over many further k-points): 17 s on 16 vCPUs (AMD EPYC)."]}}